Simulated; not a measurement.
{"formula": "La3RhBi", "space_group": "Cmcm", "property": "Bader charges", "method": {"name": "r²SCAN+rVV10, with Bader's analysis of the density", "program": "our DFT code", "known_error": "In our tests on over 100 crystals, our DFT code's and VASP's mean charges of an element differed by 0.01 e in the median, and by about 0.3 e at most, in perchlorates, where our DFT code's match a calculation with all the electrons."}, "notes": ["A Bader charge is not an oxidation state: in a salt it's usually smaller, and in an alloy it also counts how the atoms share the space.", "Our own script averages the atoms' charges, and gives any maximum of the density on a bond between two like atoms of a non-metal or metalloid to those atoms.", "Electrons between the atoms, as in an electride, count as an atom's unless the density has a maximum there.", "The values leave out spin–orbit coupling.", "The remaining notes are on the crystal's structure and ground state.", "r²SCAN+rVV10 can give a metal moments that are too large, or that the real one lacks, and can choose the wrong order."], "caution": "The crystal's structure or ground state is in some doubt; see the notes after the results.", "values": {"mean_charges_e": {"La": 1.16, "Rh": -1.85, "Bi": -1.62}, "mean_basin_volumes_Å3": {"La": 26.8, "Rh": 31.2, "Bi": 43.0}}, "structure": {"cell": {"a": 4.49, "b": 12.553, "c": 10.983}, "sites": [["La", "4c", 0, 0.0489, 0.25], ["La", "8f", 0, 0.3545, 0.0412], ["Rh", "4a", 0, 0, 0], ["Bi", "4c", 0, 0.7554, 0.25]], "relaxed_in": "r²SCAN+rVV10", "starting_structure": "a calculated one from the Open Quantum Materials Database"}, "ground_state": {"method": "r²SCAN+rVV10", "program": "our DFT code", "energy_above_hull_meV_per_atom": 65, "magnetic_order": "ferromagnetic", "kind_of_order_is_decided_in_this_method": false}, "notes_on_the_results": {"notes": ["The remaining notes are on the crystal's structure and ground state.", "The crystal lies 65 meV per atom above another structure of this formula, one from Alexandria in space group Pnma.", "The magnetic order is undecided, since a rougher run with opposed spins, which are slight within the atomic spheres, ended near or below parallel spins and wasn't followed up."]}, "run_times": {"this_property": ["Our DFT code, r²SCAN+rVV10 single point with Bader charges, 2 runs (10 atoms, 288 k-points, spin-polarised): 45 s to 1.8 min each on 16 vCPUs."]}}